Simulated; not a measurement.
{"formula": "Tl2Co(SeO4)2·6H2O", "space_group": "P2_1/c", "property": "electric field gradients and quadrupole couplings", "method": {"name": "r²SCAN+U (U = 2.3 eV on Co)", "program": "dft", "known_error": "In our tests on 74 crystals, none a known magnet or with a U, 83 quadrupole couplings lay typically 10% from the measured ones, but small ones can be far off, and in four salts with nearly degenerate d orbitals Fe's Mössbauer splittings were mostly 1.6 to 3 times too large."}, "notes": ["The gradients are for atoms at rest. Vzz is the tensor's principal value of largest size. A coupling is the size of eQVzz/h, for the isotope's tabulated quadrupole moment Q (Stone, IAEA, INDC(NDS)-0833, 2021). A site's number counts its element's sites in the structure's order.", "Spin–orbit coupling is left out, which can move the gradients at and beside Tl. In our tests it moved some heavy elements' by next to nothing, and Bi's in Bi₂Se₃ by over half.", "We haven't compared a gradient at Tl with measurement, so the known error doesn't cover it.", "The gradients are those of the magnetic state, whose order, uneven filling of the orbitals or slight distortion can give a site a gradient or an asymmetry that the structure's symmetry forbids. Where it makes a site's atoms differ, the largest is given. An NQR line leaves out the hyperfine field of that order, which would split it.", "Our tests had no ²H. Where water or a CH₃, NH₃ or NH₄ group turns, a measured coupling is an average, and can be far smaller.", "The remaining notes are on the crystal's structure and ground state.", "In our tests on oxides, the gap in r²SCAN with a U missed measured ones by 0.5 eV on average, and was about as often too wide as too narrow.", "With spin–orbit coupling a gap in r²SCAN+U is usually too narrow, so it needn't be nearer the real one than the gap without.", "r²SCAN+U can choose the wrong magnetic order, or give one to a crystal that really has none."], "caution": "Some of these results are doubtful; see the notes after them.", "structure": {"cell": {"a": 6.321, "b": 12.502, "c": 9.335, "beta": 104.84}, "sites": [["Tl", "4e", 0.3435, 0.1588, 0.6381], ["Co", "2a", 0, 0, 0], ["H", "4e", -0.0026, 0.1872, 0.8569], ["H", "4e", 0.0708, 0.5969, 0.7639], ["H", "4e", 0.0962, 0.1217, 0.249], ["H", "4e", 0.3169, 0.0831, 0.2158], ["H", "4e", 0.3308, 0.6407, 0.5249], ["H", "4e", 0.3342, 0.5589, 0.398], ["Se", "4e", 0.2689, 0.6328, 0.0888], ["O", "4e", 0.0347, 0.6764, 0.1158], ["O", "4e", 0.026, 0.1125, 0.8348], ["O", "4e", 0.1667, 0.1064, 0.1693], ["O", "4e", 0.2279, 0.5635, 0.9349], ["O", "4e", 0.2933, 0.5669, 0.4921], ["O", "4e", 0.3946, 0.5549, 0.2278], ["O", "4e", 0.4303, 0.7358, 0.083]], "relaxed_in": "r²SCAN+U (U = 2.3 eV on Co)", "starting_structure": "a calculated one from the Materials Project"}, "values": {"sites": {"Tl": {"Vzz_1e21_V_per_m2": -3.47, "asymmetry": 0.86}, "Co": {"Vzz_1e21_V_per_m2": 10.5, "asymmetry": 0.32, "Vzz_axis": "at 57° to its shortest bond (to O)", "isotope": "59Co", "quadrupole_coupling_size_MHz": 107, "highest_NQR_line_MHz": 22.6}, "H1": {"Vzz_1e21_V_per_m2": 3.28, "asymmetry": 0.1, "isotope": "2H", "quadrupole_coupling_size_MHz": 0.227, "highest_NQR_line_MHz": 0.176}, "H2": {"Vzz_1e21_V_per_m2": 3.16, "asymmetry": 0.12, "isotope": "2H", "quadrupole_coupling_size_MHz": 0.219, "highest_NQR_line_MHz": 0.17}, "H3": {"Vzz_1e21_V_per_m2": 3.46, "asymmetry": 0.11, "isotope": "2H", "quadrupole_coupling_size_MHz": 0.239, "highest_NQR_line_MHz": 0.186}, "H4": {"Vzz_1e21_V_per_m2": 3.37, "asymmetry": 0.12, "isotope": "2H", "quadrupole_coupling_size_MHz": 0.233, "highest_NQR_line_MHz": 0.182}, "H5": {"Vzz_1e21_V_per_m2": 3.28, "asymmetry": 0.13, "isotope": "2H", "quadrupole_coupling_size_MHz": 0.226, "highest_NQR_line_MHz": 0.177}, "H6": {"Vzz_1e21_V_per_m2": 3.34, "asymmetry": 0.13, "isotope": "2H", "quadrupole_coupling_size_MHz": 0.231, "highest_NQR_line_MHz": 0.181}, "Se": {"Vzz_1e21_V_per_m2": -1.77, "asymmetry": 0.53}, "O1": {"Vzz_1e21_V_per_m2": 16.9, "asymmetry": 0.05, "isotope": "17O", "quadrupole_coupling_size_MHz": 10.5, "highest_NQR_line_MHz": 3.14}, "O2": {"Vzz_1e21_V_per_m2": -12.0, "asymmetry": 0.8, "isotope": "17O", "quadrupole_coupling_size_MHz": 7.42, "highest_NQR_line_MHz": 2.03}, "O3": {"Vzz_1e21_V_per_m2": -12.7, "asymmetry": 0.8, "isotope": "17O", "quadrupole_coupling_size_MHz": 7.87, "highest_NQR_line_MHz": 2.15}, "O4": {"Vzz_1e21_V_per_m2": 17.2, "asymmetry": 0.05, "isotope": "17O", "quadrupole_coupling_size_MHz": 10.7, "highest_NQR_line_MHz": 3.2}, "O5": {"Vzz_1e21_V_per_m2": -13.2, "asymmetry": 0.67, "isotope": "17O", "quadrupole_coupling_size_MHz": 8.2, "highest_NQR_line_MHz": 2.29}, "O6": {"Vzz_1e21_V_per_m2": 16.8, "asymmetry": 0.03, "isotope": "17O", "quadrupole_coupling_size_MHz": 10.4, "highest_NQR_line_MHz": 3.11}, "O7": {"Vzz_1e21_V_per_m2": 16.7, "asymmetry": 0.04, "isotope": "17O", "quadrupole_coupling_size_MHz": 10.4, "highest_NQR_line_MHz": 3.11}}}, "ground_state": {"method": "r²SCAN+U", "program": "dft", "energy_above_hull_meV_per_atom": 0, "magnetic_order": "ferromagnetic", "kind_of_order_is_decided_in_this_method": false}, "notes_on_the_results": {"notes": ["By Löwdin's projections, Co's d orbitals hold 7.21 electrons, and dxy + dx²−y² − (dxz + dyz)/2 − dz² is +0.38, with z along the axis of Vzz. These counts move charge from anions to cations, so they compare only between sites with like neighbours, and to about 0.03 electron. A positive imbalance makes Vzz more positive, but uneven p orbitals, which aren't counted, often outweigh it.", "Where the asymmetry is near 1, Vzz's sign and axis say little.", "The remaining notes are on the crystal's structure and ground state.", "The magnetic order is undecided, since the lowest states are too close to rank with confidence.", "The electrons with a U may settle in several states, and this is the lowest that a search found in this cell.", "The ground state's band edges weren't searched for again with spin–orbit coupling, so its gap with that may be too wide."]}, "run_times": {"this_property": ["r²SCAN+U single point with electric field gradients (62 atoms, 63 k-points, spin-polarised): 2.0 min on 16 vCPUs (AMD EPYC).", "r²SCAN+U single point (62 atoms, 63 k-points, spin-polarised): 2.5 min on 16 vCPUs (AMD EPYC).", "Together these used 73 vCPU-minutes."]}}